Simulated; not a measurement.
{"formula": "SrPd2InSn", "space_group": "P2_1/m", "property": "electric field gradients and quadrupole couplings", "method": {"name": "r²SCAN", "program": "dft", "known_error": "In our tests on 74 crystals, 83 quadrupole couplings of various elements lay typically 10% from the measured ones, and within 25% four times in five, though small ones can be far off."}, "notes": ["Spin–orbit coupling is left out, which can move the gradients at and beside In and Sn. In our tests it moved some heavy elements' by next to nothing, and Bi's in Bi₂Se₃ by over half."], "caution": "Some of these results are doubtful; see the notes after them.", "structure": {"cell": {"a": 4.71, "b": 4.67, "c": 10.632, "beta": 91.43}, "sites": [["Sr", "2e", 0.2407, 0.25, 0.241], ["Pd", "2e", 0.2604, 0.25, 0.6335], ["Pd", "2e", 0.7876, 0.25, 0.0004], ["In", "2e", 0.7527, 0.25, 0.5007], ["Sn", "2e", 0.2777, 0.25, 0.8815]], "relaxed_in": "r²SCAN", "starting_structure": "a calculated one from the Open Quantum Materials Database"}, "values": {"sites": null}, "ground_state": {"method": "r²SCAN", "program": "dft", "energy_above_hull_meV_per_atom": 0, "magnetic_order": "none"}, "notes_on_the_results": {"notes": ["The gradients are for atoms at rest. Vzz is the tensor's principal value of largest size, in 10²¹ V/m², and η its asymmetry. C_Q is the size of eQVzz/h, for ¹¹⁵In, which has spin 9/2 and Q = +772 mb (Stone, IAEA, INDC(NDS)-0833, 2021). A site's number counts its element's sites in the structure's order. None is given as a value, since a gradient at In didn't settle.", "The gradient at In didn't settle, since its Vzz of about −0.36 changes by 0.15 on a coarser mesh of k-points.", "Vzz at other sites: Sr +1.63, Pd1 −1.15, Pd2 +5.55, Sn −3.39 (with η = 0.89, so of unsure sign).", "At another element's site that isn't called unsure, a coarser mesh of k-points may change the gradient by up to a quarter, or by 0.04 × 10²¹ V/m² where it is small."]}, "run_times": {"this_property": ["r²SCAN single point with electric field gradients, 2 runs (10 atoms): 29 s (784 k-points) and 45 s (1,690 k-points) on 16 vCPUs (AMD EPYC)."]}}